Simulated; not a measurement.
{"material": "amorphous SiO₂/largely crystalline HfO₂ with an oxide layer of 50% Ga and 50% Ti", "family": "dipole layers between amorphous silica and largely crystalline hafnia", "design": {"dopant": "Ga", "codopant": "Ti", "share": 50}, "added_cations_1e14_per_cm2": {"Ga": 3.63, "Ti": 3.63}, "method": "Learned potentials made this structure. NEP89 quenched the two films, and PET-MAD relaxed them, and then, with every mass set to 25 u, melted the middle of the stack at 5000 K, held it at 3200 K for 4.5 ps, cooled it to 1400 K in 9 ps and then to 100 K, and relaxed it. r²SCAN at 500 eV (PAW, Γ point, dipole correction) then relaxed it for up to 12 steps, towards 0.12 eV/Å. Atoms tagged 0 stayed where the potentials put them, and those tagged 2 moved as one body. The undoped stacks' and crystalline oxides' values were calculated beforehand in the DFT code, with the same PAW files. A threshold shift is the vacuum step of a blank, which is the same stack with a layer of HfO₂, less this stack's.", "check_against_measurements": "This method missed its check: for six elements, differences between mean shifts were 0.32 V off, where 0.25 was allowed and predicting no change gives 0.44. That supports a large change's direction, and not its size. The other quantities are unchecked. No measured shift was compared for Ga. Measured with Ti alone, in other stacks: about +0.25 V for 1 nm of its oxide (Maeng et al., Applied Physics Letters 96, 082905, 2010).", "limits": "There is no silicon channel, gate metal or fixed charge, and the layer was put at the interface by hand. The potentials have no explicit long-range electrostatics. PET-MAD's energies favour large dipoles more than r²SCAN's do, so it probably exaggerates differences between layers. The slab's free faces can set its gap. The melt's height is fixed by an assumed volume for each oxide, which the added thickness mostly repeats.", "note": "This is one small glass. Its step scatters from glass to glass by 0.6 to 1.2 V, depending on the layer, so only the mean of many is a prediction. A state's shares are as the DFT code divides it among the atoms, and another division would give other shares.", "zero_of_the_shifts": "The blank only adds HfO₂ to HfO₂, which should shift nothing, yet its vacuum step lies 0.26 ± 0.05 V from that of the stack with no layer, for an unknown cause. So the zero of these shifts is unsure by about that much, and those from the blank were mostly more negative than the measured ones.", "threshold_shift_of_all_cells_V": {"mean": 0.102, "standard_error": 0.063, "cells": 127, "mean_from_the_stack_with_no_layer": 0.364}, "r2SCAN": {"vacuum_step_hafnia_less_silica_eV": -0.249, "slab_gap_eV": 2.605, "highest_filled_state_shares": {"O": 0.95, "Si": 0.0, "Hf": 0.04, "Ga": 0.0, "Ti": 0.01}, "lowest_empty_state_shares": {"O": 0.22, "Si": 0.01, "Hf": 0.01, "Ga": 0.0, "Ti": 0.76}, "threshold_shift_V": -1.276, "largest_force_left_eV_per_angstrom": 0.045, "dopants": {"Ga": {"effective_coordination_number": 3.81, "oxygen_bond_angstrom": 1.844, "share_of_its_oxygens_on_Si": 0.54, "share_of_its_oxygens_on_Hf": 0.46}, "Ti": {"effective_coordination_number": 4.32, "oxygen_bond_angstrom": 1.883, "share_of_its_oxygens_on_Si": 0.28, "share_of_its_oxygens_on_Hf": 0.72}}, "Si_O_Si_bridges": 42, "oxygens_on_one_Si": 12, "O_O_bonds": 0}, "structure_from_the_learned_potentials": {"cell_angstrom": [10.5, 10.5, 29.0], "elements": "O Si Si O O O Si O O O O Si O Si Si O Si Si O O O Si Si O O O O O O O O O Si O O O Si Si O O O Si O O O O Si O Si O Si O O O O Si O O Si Si O O Si Si O O Si O Si O O O Hf O O Hf O O Hf O O O Hf Hf Hf O O Hf O O Hf O O Hf O O O Hf O O O O O O Hf Hf O O O O O O O O O O O Hf Hf O O O O O O Hf Hf O O Hf O O Hf Hf Hf O O O O Hf O Hf Hf Hf Ga O O Ti O Ga O O O O Ga O Ti Ti O O O O O O Ti Ga", "tags": "1101111001111010111110111011011110010100000000110000011001111100100100001221221122211221221112221111111221112112122212211121221222112222211112211111111111111111111111", "positions_angstrom": [[0.334, 1.979, 9.657], [1.9, 8.263, 9.568], [0.545, 3.571, 8.955], [1.254, 0.289, 12.064], [0.608, 2.962, 12.368], [0.58, 4.526, 10.211], [4.607, 1.781, 11.695], [4.433, 6.752, 5.368], [5.133, 9.379, 5.864], [9.793, 9.349, 12.835], [4.841, 5.483, 9.613], [0.178, 4.399, 11.776], [3.208, 8.965, 13.848], [8.955, 9.348, 7.004], [6.088, 9.751, 11.895], [5.259, 4.156, 5.424], [2.694, 8.151, 15.161], [8.683, 10.238, 13.647], [3.503, 6.568, 12.385], [5.278, 1.799, 10.206], [6.986, 6.168, 11.89], [8.358, 6.497, 8.258], [2.3, 5.889, 13.298], [5.322, 2.842, 12.682], [3.022, 2.117, 11.775], [4.256, 7.725, 7.805], [8.736, 6.379, 9.847], [0.947, 5.638, 12.469], [6.817, 6.023, 8.182], [4.813, 0.238, 12.218], [8.627, 9.511, 15.086], [7.274, 10.017, 12.89], [6.267, 0.767, 9.382], [9.848, 2.943, 7.981], [9.446, 10.3, 8.218], [5.369, 8.306, 12.17], [4.066, 5.213, 5.802], [1.663, 1.753, 12.595], [5.896, 3.523, 7.834], [5.955, 1.586, 5.909], [10.474, 4.151, 5.691], [6.244, 3.152, 6.288], [1.408, 8.662, 8.041], [2.59, 8.597, 5.801], [10.284, 9.016, 6.079], [8.441, 7.936, 7.578], [7.985, 5.384, 10.944], [9.455, 0.187, 10.719], [6.064, 0.06, 6.522], [7.864, 3.404, 6.102], [1.165, 8.214, 6.508], [2.559, 4.74, 5.354], [1.379, 4.453, 7.857], [7.769, 1.436, 9.18], [1.971, 6.782, 14.587], [1.242, 4.994, 6.306], [0.971, 6.608, 6.337], [2.488, 6.72, 9.386], [0.058, 9.818, 11.501], [9.408, 1.012, 9.32], [6.465, 9.951, 10.34], [7.159, 4.271, 10.063], [9.262, 3.897, 6.766], [3.867, 6.323, 8.595], [3.093, 9.013, 10.403], [5.434, 0.229, 8.022], [4.122, 8.143, 6.207], [0.628, 8.574, 10.592], [6.134, 4.733, 8.895], [9.126, 5.378, 7.408], [7.634, 10.082, 6.365], [3.843, 5.244, 7.401], [4.212, 2.338, 17.484], [5.591, 7.588, 21.829], [5.589, 10.311, 21.636], [6.176, 5.128, 16.095], [9.09, 7.587, 21.828], [7.342, 5.101, 23.59], [0.38, 7.367, 18.352], [3.772, 3.648, 19.057], [9.093, 10.311, 21.636], [0.34, 2.66, 23.64], [9.09, 3.808, 23.217], [9.196, 4.696, 19.476], [7.417, 2.068, 18.388], [3.839, 5.102, 23.591], [9.088, 2.337, 21.828], [7.437, 7.448, 18.158], [3.839, 7.91, 23.642], [7.34, 2.66, 23.646], [0.323, 1.934, 18.348], [7.422, 3.697, 19.701], [1.55, 9.171, 15.753], [9.092, 9.057, 23.219], [0.341, 7.91, 23.642], [0.341, 10.352, 23.593], [9.206, 8.616, 17.563], [2.164, 4.901, 19.468], [10.433, 1.045, 16.252], [5.645, 1.016, 18.012], [0.384, 6.182, 20.03], [2.211, 8.273, 18.298], [9.161, 6.126, 18.136], [0.339, 5.102, 23.591], [2.091, 3.807, 23.217], [8.941, 2.599, 15.402], [5.302, 6.007, 17.868], [3.791, 0.837, 19.917], [7.34, 10.35, 23.593], [7.832, 1.2, 16.444], [7.173, 6.238, 19.849], [9.092, 5.061, 21.633], [5.986, 3.548, 17.661], [2.091, 10.31, 21.636], [5.591, 5.062, 21.634], [5.591, 2.337, 21.83], [7.127, 1.04, 20.071], [5.591, 3.808, 23.217], [7.34, 6.473, 22.117], [1.971, 2.732, 17.021], [8.958, 1.33, 13.838], [3.836, 6.156, 19.913], [2.091, 2.336, 21.828], [0.501, 3.645, 19.481], [3.84, 2.661, 23.643], [3.84, 1.221, 22.119], [5.587, 4.808, 19.468], [7.341, 7.909, 23.644], [2.089, 5.061, 21.634], [2.091, 9.057, 23.218], [3.762, 7.728, 16.286], [0.249, 8.889, 19.746], [0.339, 6.472, 22.116], [5.591, 9.058, 23.219], [0.339, 1.222, 22.118], [2.09, 7.588, 21.826], [3.84, 10.351, 23.594], [0.608, 1.022, 20.076], [4.191, 3.494, 15.747], [2.192, 9.913, 19.615], [3.984, 8.826, 19.757], [7.339, 1.222, 22.119], [3.84, 6.473, 22.116], [5.593, 10.101, 19.516], [9.138, 9.793, 19.824], [9.131, 0.641, 18.512], [9.088, 4.614, 11.855], [4.036, 7.597, 18.197], [9.156, 3.161, 17.762], [3.481, 8.626, 12.123], [1.69, 0.389, 17.915], [7.243, 6.675, 16.297], [5.337, 5.484, 14.202], [2.762, 4.393, 13.796], [5.438, 6.501, 12.674], [3.628, 0.775, 16.226], [1.932, 0.424, 16.069], [9.076, 10.287, 16.65], [7.5, 8.999, 19.592], [1.707, 5.831, 17.836], [1.91, 1.75, 14.262], [7.479, 3.863, 15.304], [0.186, 3.76, 15.194], [5.643, 8.566, 18.015], [1.864, 3.382, 15.305], [4.566, 3.789, 13.978]]}, "structure_after_r2SCAN": {"cell_angstrom": [10.5, 10.5, 29.0], "elements": "O Si Si O O O Si O O O O Si O Si Si O Si Si O O O Si Si O O O O O O O O O Si O O O Si Si O O O Si O O O O Si O Si O Si O O O O Si O O Si Si O O Si Si O O Si O Si O O O Hf O O Hf O O Hf O O O Hf Hf Hf O O Hf O O Hf O O Hf O O O Hf O O O O O O Hf Hf O O O O O O O O O O O Hf Hf O O O O O O Hf Hf O O Hf O O Hf Hf Hf O O O O Hf O Hf Hf Hf Ga O O Ti O Ga O O O O Ga O Ti Ti O O O O O O Ti Ga", "tags": "1101111001111010111110111011011110010100000000110000011001111100100100001221221122211221221112221111111221112112122212211121221222112222211112211111111111111111111111", "positions_angstrom": [[0.361, 1.973, 9.628], [1.917, 8.257, 9.555], [0.545, 3.571, 8.955], [1.274, 0.253, 12.058], [0.64, 2.929, 12.333], [0.591, 4.524, 10.204], [4.629, 1.756, 11.647], [4.433, 6.752, 5.368], [5.133, 9.379, 5.864], [9.804, 9.251, 12.765], [4.84, 5.481, 9.609], [0.204, 4.373, 11.771], [3.338, 8.886, 13.803], [8.955, 9.348, 7.004], [6.132, 9.739, 11.874], [5.259, 4.156, 5.424], [2.842, 8.05, 15.112], [8.735, 10.138, 13.625], [3.567, 6.516, 12.327], [5.29, 1.788, 10.157], [7.051, 6.196, 11.864], [8.358, 6.497, 8.258], [2.371, 5.828, 13.245], [5.354, 2.835, 12.593], [3.042, 2.074, 11.7], [4.256, 7.725, 7.805], [8.77, 6.366, 9.831], [0.994, 5.601, 12.453], [6.817, 6.023, 8.182], [4.852, 0.222, 12.18], [8.696, 9.353, 15.03], [7.298, 9.996, 12.895], [6.297, 0.764, 9.367], [9.848, 2.943, 7.981], [9.446, 10.3, 8.218], [5.422, 8.281, 12.091], [4.066, 5.213, 5.802], [1.703, 1.724, 12.56], [5.896, 3.523, 7.834], [5.955, 1.586, 5.909], [10.474, 4.151, 5.691], [6.244, 3.152, 6.288], [1.408, 8.662, 8.041], [2.59, 8.597, 5.801], [10.284, 9.016, 6.079], [8.441, 7.936, 7.578], [8.024, 5.374, 10.932], [9.488, 0.195, 10.707], [6.064, 0.06, 6.522], [7.864, 3.404, 6.102], [1.165, 8.214, 6.508], [2.559, 4.74, 5.354], [1.379, 4.453, 7.857], [7.791, 1.45, 9.157], [2.068, 6.716, 14.539], [1.242, 4.994, 6.306], [0.971, 6.608, 6.337], [2.484, 6.71, 9.373], [0.079, 9.799, 11.476], [9.426, 1.017, 9.312], [6.526, 9.958, 10.323], [7.169, 4.275, 10.055], [9.262, 3.897, 6.766], [3.867, 6.323, 8.595], [3.127, 9.0, 10.367], [5.434, 0.229, 8.022], [4.122, 8.143, 6.207], [0.654, 8.566, 10.566], [6.134, 4.733, 8.895], [9.126, 5.378, 7.408], [7.634, 10.082, 6.365], [3.843, 5.244, 7.401], [4.385, 2.185, 17.37], [5.765, 7.322, 21.745], [5.764, 10.045, 21.551], [6.308, 4.984, 16.007], [9.264, 7.321, 21.743], [7.516, 4.835, 23.506], [0.547, 7.136, 18.252], [3.935, 3.426, 18.966], [9.267, 10.045, 21.552], [0.514, 2.395, 23.556], [9.264, 3.542, 23.133], [9.36, 4.475, 19.395], [7.558, 1.851, 18.314], [4.013, 4.836, 23.506], [9.262, 2.071, 21.743], [7.605, 7.239, 18.075], [4.014, 7.644, 23.558], [7.514, 2.394, 23.562], [0.497, 1.708, 18.278], [7.592, 3.469, 19.622], [1.705, 9.065, 15.709], [9.266, 8.792, 23.135], [0.515, 7.644, 23.558], [0.515, 10.086, 23.509], [9.389, 8.406, 17.45], [2.328, 4.675, 19.383], [10.596, 0.865, 16.194], [5.774, 0.835, 17.937], [0.566, 5.945, 19.93], [2.375, 8.057, 18.203], [9.322, 5.918, 18.064], [0.513, 4.836, 23.506], [2.265, 3.542, 23.133], [9.072, 2.472, 15.407], [5.483, 5.829, 17.797], [3.966, 0.58, 19.858], [7.514, 10.084, 23.509], [7.988, 1.016, 16.388], [7.346, 6.001, 19.758], [9.266, 4.795, 21.549], [6.154, 3.366, 17.57], [2.265, 10.044, 21.552], [5.765, 4.796, 21.55], [5.765, 2.071, 21.746], [7.296, 0.795, 19.977], [5.765, 3.542, 23.133], [7.514, 6.207, 22.033], [2.119, 2.569, 16.943], [9.098, 1.204, 13.83], [4.002, 5.918, 19.828], [2.265, 2.07, 21.744], [0.662, 3.411, 19.395], [4.015, 2.395, 23.559], [4.014, 0.955, 22.034], [5.757, 4.595, 19.388], [7.515, 7.644, 23.56], [2.264, 4.796, 21.55], [2.265, 8.792, 23.134], [3.93, 7.574, 16.191], [0.415, 8.651, 19.638], [0.514, 6.206, 22.032], [5.765, 8.792, 23.135], [0.513, 0.956, 22.033], [2.264, 7.322, 21.742], [4.014, 10.086, 23.51], [0.769, 0.756, 19.982], [4.317, 3.444, 15.689], [2.36, 9.689, 19.526], [4.154, 8.582, 19.667], [7.514, 0.956, 22.035], [4.014, 6.207, 22.032], [5.75, 9.887, 19.429], [9.317, 9.569, 19.742], [9.294, 0.424, 18.436], [9.114, 4.585, 11.839], [4.213, 7.404, 18.116], [9.314, 2.946, 17.666], [3.54, 8.576, 12.067], [1.946, 0.248, 17.833], [7.407, 6.503, 16.203], [5.438, 5.43, 14.146], [2.839, 4.334, 13.73], [5.498, 6.487, 12.647], [3.803, 0.686, 16.039], [2.103, 0.326, 15.969], [9.246, 10.088, 16.58], [7.683, 8.777, 19.483], [1.866, 5.58, 17.728], [2.006, 1.715, 14.202], [7.597, 3.699, 15.225], [0.291, 3.672, 15.176], [5.816, 8.384, 17.915], [1.968, 3.331, 15.293], [4.632, 3.757, 13.917]]}, "run_times": ["melt and quench of 2 cells with the learned potential PET-MAD, 64 runs (166 atoms): 3,446 to 5,649 s each on 4 vCPUs (AMD EPYC).", "r²SCAN relaxation, 128 runs (166 atoms): 92 to 744 s each on 16 vCPUs (AMD EPYC, Intel Xeon).", "HSE06 single point, 4 runs (166 atoms): 446 to 1,304 s each on 16 vCPUs (AMD EPYC, Intel Xeon)."]}